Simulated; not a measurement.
{"formula": "BaY2ZnO5", "space_group": "Pnma", "property": "relaxed structure and ground state", "method": {"name": "revPBE", "program": "dft", "in_general": "The crystal is relaxed with density functional theory in a plane-wave PAW code, using revPBE, a GGA functional, with spin. DFT starts from a learned potential's guess (PET-MAD or PET-OMat) where that lies near the starting structure, and from the starting structure too where the guess goes far. A few collinear magnetic orders are tried wherever a moment survives, and the relaxation keeps the starting symmetry unless such an order lowers it. All this is at 0 K, for perfectly ordered crystals, without zero-point energy, spin–orbit coupling, a Hubbard U or long-range dispersion forces."}, "values": {"volume_Å3_per_atom": 14.45, "density_g_per_cm3": 5.88, "formation_energy_eV_per_atom": -2.707, "band_gap_eV": 3.18, "least_direct_gap_eV": 3.18, "magnetic_order": "none"}, "structure": {"cell": {"a": 12.492, "b": 5.785, "c": 7.2}, "sites": [["Ba", "4c", 0.1018, 0.25, 0.0774], ["Y", "4c", 0.2082, 0.25, 0.6173], ["Y", "4c", 0.4257, 0.25, 0.8987], ["Zn", "4c", 0.3507, 0.25, 0.3079], ["O", "4c", 0.4005, 0.25, 0.5734], ["O", "8d", 0.0666, 0.5015, 0.6618], ["O", "8d", 0.2244, 0.4993, 0.3565]], "relaxed_in": "revPBE", "starting_structure": "a measured one from the Crystallography Open Database", "before_relaxation": {"space_group": "Pnma", "cell": {"a": 12.324, "b": 5.706, "c": 7.068}, "sites": [["Ba", "4c", 0.0996, 0.25, 0.0767], ["Y", "4c", 0.2063, 0.25, 0.622], ["Y", "4c", 0.4266, 0.25, 0.8956], ["Zn", "4c", 0.3495, 0.25, 0.3058], ["O", "4c", 0.394, 0.25, 0.575], ["O", "8d", 0.063, 0.513, 0.667], ["O", "8d", 0.243, 0.52, 0.355]]}}, "measured": ["Measured at an unlisted temperature: a = 12.324 Å, b = 5.706 Å and c = 7.068 Å (Michel and Raveau, Journal of Solid State Chemistry, 1983; COD 1001250). The relaxed volume is 4.7% larger. In the measured cell, the relaxed fractional coordinates put every atom within 0.26 Å of its measured place."], "notes_on_the_results": {"notes": ["Relaxed BaY₂ZnO₅: space group Pnma, 36 atoms in the primitive cell, 14.45 Å³ per atom, 5.88 g/cm³", "Neighbours: Ba has 11 O at 2.74 to 3.36 Å and 1 Zn at 3.24 Å. Y1 and Y2 have 7 O at 2.31 to 2.42 Å and 1 Zn at 2.85 to 3.09 Å. Zn has 5 O (1 at 2.01, 2 at 2.06 and 2 at 2.17 Å) and 2 Y at 2.85 and 3.09 Å [ZnO₅ square pyramid]. O1 has 1 Zn at 2.01 Å, 2 Y at 2.36 and 2.42 Å and 3 Ba (1 at 2.74 and 2 at 2.89 Å). O2 and O3 have 1 Zn at 2.06 to 2.17 Å, 3 Y at 2.31 to 2.40 Å and 2 Ba at 2.91 to 3.36 Å. The shortest Y–Y distance is 3.39 Å and Ba–Y 3.57 Å.", "DFT ends in this structure both from the starting structure and from a learned potential's guess.", "Formation energy: −2.707 eV per atom, from bcc Ba (space group Im-3m), hcp Y (space group P6_3/mmc), hcp Zn (space group P6_3/mmc) and O₂ molecules.", "Magnetism: no moments survive from a start with parallel spins.", "Band gap (revPBE): 3.18 eV, direct, at Γ."]}, "run_times": {"this_calculation": ["The learned potential PET-MAD, first guess at the structure, which DFT may not use (36 atoms): 11 s on 4 vCPUs (Intel Xeon).", "revPBE single point, 3 runs (36 atoms): from 27 s (80 k-points) to 30 s (24 k-points, spin-polarised) on 4 vCPUs (AMD EPYC), summing to 86 s.", "revPBE relaxation, 2 runs (36 atoms, 6 steps): 9 s (24 k-points) and 9 s (18 k-points) on 16 vCPUs (AMD EPYC).", "revPBE single point with band energies (36 atoms, 16 k-points, bands at 58 k-points): 14 s on 16 vCPUs (AMD EPYC).", "revPBE single point with band energies, 2 runs (36 atoms, 16 k-points): 16 s (bands at 12 k-points) and 21 s (bands at 15 k-points) on 4 vCPUs (AMD EPYC).", "Together these used 17 vCPU-minutes."]}}